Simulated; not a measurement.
{"series": "Ions by the loss of X from Al(NMe3)X2, in the gas", "what_changes": "the ligand X", "about": "These values are gathered from the members' own records, and the series may have further members that aren't given here. A pair of members is compared in the methods that have both. The methods disagree on it if two put it in opposite orders, each by more than any stated margin, and it's otherwise too close to tell if one is within that margin. Signs are counted likewise. A percentage is null where the mean size is within the margin. Agreement between methods doesn't show that they're right.", "quantities": [{"quantity": "the threshold at 0 K of dissociative attachment, with the electron on what is lost, in eV", "methods_and_checks": ["A threshold is the least energy that an electron has to bring for the parts at rest, with no barrier or resonance calculated, and a negative one means that the step gives out energy. Single points in PySCF, in a triple-zeta basis with diffuse functions (quadruple zeta for CCSD(T)), on ωB97X-D3(BJ) structures, with a shared spin–orbit shift and, unless the value is vertical, zero-point energy. A member may never have been made. Each ion has the lowest form that any start reached. Other isomers weren't searched for, and may lie lower. Thresholds of attachment aren't checked against measurements."], "members": [{"member": "e⁻ + AlH2(NMe3) → AlH(NMe3) + H⁻ (X = H)", "ωB97M-V": 1.62, "PBE0-D3(BJ)": 1.96, "r²SCAN-D4": 2.08, "B2GP-PLYP-D3(BJ)": 2.0, "CCSD(T)": 1.8}, {"member": "e⁻ + AlMe2(NMe3) → AlMe(NMe3) + CH3⁻ (X = Me)", "ωB97M-V": 2.15, "PBE0-D3(BJ)": 2.46, "r²SCAN-D4": 2.55, "B2GP-PLYP-D3(BJ)": 2.35, "CCSD(T)": 2.26}, {"member": "e⁻ + AlCl2(NMe3) → AlCl(NMe3) + Cl⁻ (X = Cl)", "ωB97M-V": 0.03, "PBE0-D3(BJ)": 0.34, "r²SCAN-D4": 0.51, "B2GP-PLYP-D3(BJ)": 0.28, "CCSD(T)": 0.25}], "agreement": {"margin": 0.05, "all methods": {"on_each_member's_sign": {"agree": 2, "disagree": 0, "too_close_to_tell": 1}, "on_each_pair's_order": {"agree": 3, "disagree": 0}}, "PBE0-D3(BJ) against ωB97M-V": {"on_each_member's_sign": {"agree": 2, "disagree": 0, "too_close_to_tell": 1}, "on_each_pair's_order": {"agree": 3, "disagree": 0}, "mean_difference": 0.32, "mean_absolute_difference_as_percent_of_the_mean_size": 25.3, "mean_absolute_difference_in_changes_between_members_as_percent_of_their_mean_size": 1.4}, "r²SCAN-D4 against ωB97M-V": {"on_each_member's_sign": {"agree": 2, "disagree": 0, "too_close_to_tell": 1}, "on_each_pair's_order": {"agree": 3, "disagree": 0}, "mean_difference": 0.447, "mean_absolute_difference_as_percent_of_the_mean_size": 35.3, "mean_absolute_difference_in_changes_between_members_as_percent_of_their_mean_size": 3.8}, "B2GP-PLYP-D3(BJ) against ωB97M-V": {"on_each_member's_sign": {"agree": 2, "disagree": 0, "too_close_to_tell": 1}, "on_each_pair's_order": {"agree": 3, "disagree": 0}, "mean_difference": 0.277, "mean_absolute_difference_as_percent_of_the_mean_size": 21.8, "mean_absolute_difference_in_changes_between_members_as_percent_of_their_mean_size": 8.5}, "CCSD(T) against ωB97M-V": {"on_each_member's_sign": {"agree": 2, "disagree": 0, "too_close_to_tell": 1}, "on_each_pair's_order": {"agree": 3, "disagree": 0}, "mean_difference": 0.17, "mean_absolute_difference_as_percent_of_the_mean_size": 13.4, "mean_absolute_difference_in_changes_between_members_as_percent_of_their_mean_size": 5.2}}}, {"quantity": "the threshold at 0 K of dissociative ionisation, in eV", "methods_and_checks": ["A threshold is the least energy that an electron has to bring for the parts at rest, with no barrier or resonance calculated, and a negative one means that the step gives out energy. Single points in PySCF, in a triple-zeta basis with diffuse functions (quadruple zeta for CCSD(T)), on ωB97X-D3(BJ) structures, with a shared spin–orbit shift and, unless the value is vertical, zero-point energy. A member may never have been made. Each ion has the lowest form that any start reached. Other isomers weren't searched for, and may lie lower. The check that follows covers only the members that are marked as within it. On 16 measured thresholds of dissociative ionisation (of halomethanes, three hydrides and three carbonyls), ωB97M-V is off by a mean of 0.25 eV (2.1%), which passes the limit of 3% that was set beforehand, as do its trends."], "members": [{"member": "e⁻ + AlH2(NMe3) → AlH(NMe3)⁺ + H + 2 e⁻ (X = H)", "ωB97M-V": 8.66, "PBE0-D3(BJ)": 8.65, "r²SCAN-D4": 8.75, "B2GP-PLYP-D3(BJ)": 8.59, "CCSD(T)": 8.79}, {"member": "e⁻ + AlMe2(NMe3) → AlMe(NMe3)⁺ + CH3 + 2 e⁻ (X = Me)", "ωB97M-V": 8.22, "PBE0-D3(BJ)": 8.22, "r²SCAN-D4": 8.15, "B2GP-PLYP-D3(BJ)": 8.15, "CCSD(T)": 8.33}, {"member": "e⁻ + AlCl2(NMe3) → AlCl(NMe3)⁺ + Cl + 2 e⁻ (X = Cl)", "ωB97M-V": 10.58, "PBE0-D3(BJ)": 10.61, "r²SCAN-D4": 10.69, "B2GP-PLYP-D3(BJ)": 10.54, "CCSD(T)": 10.66}], "agreement": {"margin": 0.05, "all methods": {"on_each_member's_sign": {"agree": 3, "disagree": 0}, "on_each_pair's_order": {"agree": 3, "disagree": 0}}, "PBE0-D3(BJ) against ωB97M-V": {"on_each_member's_sign": {"agree": 3, "disagree": 0}, "on_each_pair's_order": {"agree": 3, "disagree": 0}, "mean_difference": 0.00667, "mean_absolute_difference_as_percent_of_the_mean_size": 0.1, "mean_absolute_difference_in_changes_between_members_as_percent_of_their_mean_size": 1.7}, "r²SCAN-D4 against ωB97M-V": {"on_each_member's_sign": {"agree": 3, "disagree": 0}, "on_each_pair's_order": {"agree": 3, "disagree": 0}, "mean_difference": 0.0433, "mean_absolute_difference_as_percent_of_the_mean_size": 1.0, "mean_absolute_difference_in_changes_between_members_as_percent_of_their_mean_size": 7.6}, "B2GP-PLYP-D3(BJ) against ωB97M-V": {"on_each_member's_sign": {"agree": 3, "disagree": 0}, "on_each_pair's_order": {"agree": 3, "disagree": 0}, "mean_difference": -0.06, "mean_absolute_difference_as_percent_of_the_mean_size": 0.7, "mean_absolute_difference_in_changes_between_members_as_percent_of_their_mean_size": 1.3}, "CCSD(T) against ωB97M-V": {"on_each_member's_sign": {"agree": 3, "disagree": 0}, "on_each_pair's_order": {"agree": 3, "disagree": 0}, "mean_difference": 0.107, "mean_absolute_difference_as_percent_of_the_mean_size": 1.2, "mean_absolute_difference_in_changes_between_members_as_percent_of_their_mean_size": 2.1}}}]}